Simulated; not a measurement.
{"formula": "SrIrO4", "space_group": "C2/c", "property": "a calculation that gave no result", "of": {"calculation": "a search for hops in a learned potential", "settings": {"ion": "O", "by": "vacancy"}}, "method": {"name": "a search for hops in a learned potential, for the crystal as relaxed in r²SCAN", "program": "UPET 0.3.1, and the DFT code"}, "notes": ["The remaining notes are on the crystal's structure and ground state.", "The magnetic orders were compared without spin–orbit coupling, which is strong on Ir, and can change which is lowest.", "r²SCAN can choose the wrong magnetic order, or give one to a crystal that really has none."], "caution": "The crystal's structure or ground state is in some doubt; see the notes after the results.", "structure": {"cell": {"a": 5.438, "b": 13.1, "c": 5.071, "beta": 91.57}, "sites": [["Sr", "4e", 0, 0.1659, 0.25], ["Ir", "4e", 0, 0.4326, 0.25], ["O", "8f", 0.1864, 0.4551, 0.5762], ["O", "8f", 0.2239, 0.3346, 0.1533]], "relaxed_in": "r²SCAN", "starting_structure": "a calculated one from the Alexandria database"}, "ground_state": {"method": "r²SCAN", "program": "dft", "energy_above_hull_meV_per_atom": 22, "magnetic_order": "antiferromagnetic"}, "notes_on_the_results": {"notes": ["No barrier is given for O by vacancies, since the search in the learned potential failed to reach the saddle of a hop that may decide the barrier. So DFT had no sound path to calculate. The search ran in the learned potential PET-OMat, in a supercell of 72 atoms that repeats every 10.5 Å, with the crystal's lattice held. The vacancy and its saddles were then relaxed again in a cell of 288 atoms (16.3 Å), whose energies are given. The potential has no notion of charge. In PET-OMat the perfect supercell is slightly unstable: relaxed from small random shifts, its atoms end up to 0.54 Å from their sites, and its energy falls by 4.8 meV per atom, or 0.34 eV in all. The hops are those of the distorted supercell, with one of each kind standing for the rest. The vacancy is split, with one O between two empty sites, O2 and O2, that lie 2.65 Å apart (that O has 1 Ir at 1.81 Å and 1 Sr at 2.49 Å). It is 0.19 eV higher when split, with one O between two empty sites, O2 and O2, that lie 2.65 Å apart (that O has 1 Ir at 1.78 Å and 1 Sr at 2.41 Å); and 0.21 eV higher at O2. A plain vacancy at O1 isn't stable. Energies are counted from the vacancy's lowest form. The vacancy's lowest hops are one from the split form on O2/O2 to O2, in which 3 atoms move together, by 2.79, 2.68 and 0.75 Å, with its saddle at 0.64 eV; one from the split form on O2/O2 to the split form on O2/O2, in which 4 atoms move together, by 2.79, 2.68, 0.75 and 0.75 Å, at 0.65 eV; one from O2 to O2, in which 2 atoms move together, by 2.79 and 2.68 Å, at 0.69 eV; one from the split form on O2/O2 to the split form on O2/O2, in which 4 atoms move, but not in step, by 2.79, 2.68, 1.35 and 1.31 Å, at 0.82 eV; one from the split form on O2/O2 to O2, in which 3 atoms move, but not in step, by 2.79, 2.68 and 1.31 Å, at 0.83 eV. Of 40 candidate hops, 25 were followed to a saddle, and 3 of those proved to be several hops in a row. The search dropped 2 of the 40 beforehand, for lying over about 8 eV halfway or for sliding to another resting place. As the potential relaxes them, without DFT, the hops that it followed to a saddle cross the crystal along c at 0.65 eV, which is at best an upper limit. That figure doesn't count as a value. Halfway along, and roughly relaxed by the potential in the smaller cell, 2 hops whose saddles weren't reached lie at 0.20 eV and 0.71 eV. The search broke down there, so that is no result. Every barrier, place, length and energy here, but the perfect crystal's, comes from structures that the learned potential relaxed and DFT didn't. Fixed settings of the search for hops, unless a run says otherwise: BFGS relaxes the defect's forms to 0.015 eV/Å or for 150 steps, whichever comes first. Each hop is first relaxed halfway along, in up to 5 of the roomiest ways past the atoms in between. Only hops that may bear on a barrier, and a few more, get a band, by one of those ways. Another way gets one only if its middle lies below that band's top, so a lower way can be missed. A band starts with 5 to 9 images between its ends, and has springs of 1 eV/Å² and the improved tangent. FIRE moves it to 0.3 eV/Å or for 25 steps, and then, with its top image climbing and looser limits for the others, to 0.04 eV/Å or for 80 steps. A band that passes a resting place is split there. A top image that hasn't settled is then moved on its own, by BFGS. A hop is given up if its ends relax to other places, if over 0.12 eV/Å is left on its top image, or if an atom jumps over 2.2 Å between images. In a larger cell BFGS relaxes each form and saddle to 0.01 eV/Å or for 110 steps, with a saddle kept from moving along its unstable mode, or along its band if none is found. It counts as lost there if its fastest atom's distance to one of its 4 nearest neighbours changes by over 0.3 Å. Any band still running 120 minutes into the search is stopped, and so is any relaxation at 180 minutes. Fixed settings of the denser bands in PET-OMat: up to 12 hops that still have no saddle, and may decide the easiest path or the barrier that was asked for, get such bands from two starts, and keep the lower. Those have 7 to 35 images between their ends, whatever number the run has set, and springs of 5 eV/Å². FIRE moves them whole for up to 250 steps, and only then do their top images climb, by BFGS. They are given up 220 minutes into the search, and in this potential the search's other two limits on time are 180 minutes longer than usual. Within one search, any second potential only recalculates the energies, with no atom moved, and its figures aren't given here.", "The remaining notes are on the crystal's structure and ground state.", "Another structure of this formula, one built by analogy with a form of SrUO₄, in space group Pbcm, lies 9 meV per atom below the crystal.", "Without a U, the gap in r²SCAN of a compound with moments on an open d shell can be several times too narrow."]}, "run_times": {"this_calculation": ["The learned potential PET-OMat, relaxations and nudged elastic bands for a vacancy's hops, then single points of the smaller cell in MACE-MPA-0 (71 atoms, at least 25 paths, minima and saddles relaxed again with 287 atoms): 85 min on 16 vCPUs (Intel Xeon)."]}}